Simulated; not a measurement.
{"formula": "KCdMnCl5", "space_group": "C2/c", "property": "altermagnetism and spin splitting", "method": {"name": "r²SCAN+U+rVV10 (U = 1.7 eV on Mn)", "program": "dft", "known_error": "Its classing of a given order agreed with a second analysis for all 137 antiferromagnets in our tests, so it is as sure as the calculated order and structure."}, "notes": ["In the calculated order, spins are opposed in all of the Mn–Mn pairs at 5.28 Å and in none at 6.33 Å. The real crystal's pattern can be another.", "The remaining notes are on the crystal's structure and ground state.", "In our tests on five chlorides and bromides, the gap in r²SCAN with a U was up to 1.5 eV too narrow.", "r²SCAN+U+rVV10 can choose the wrong magnetic order, or give one to a crystal that really has none."], "structure": {"cell": {"a": 8.599, "b": 11.783, "c": 9.247, "beta": 111.35}, "sites": [["K", "4e", 0, 0.3483, 0.25], ["Cd", "4a", 0, 0, 0], ["Mn", "4e", 0, 0.6834, 0.25], ["Cl", "4e", 0, 0.0853, 0.25], ["Cl", "8f", 0.1243, 0.2024, 0.6126], ["Cl", "8f", 0.1824, 0.4336, 0.9498]], "relaxed_in": "r²SCAN+U+rVV10 (U = 1.7 eV on Mn)", "starting_structure": "a calculated one from the Alexandria database"}, "values": {"is_altermagnet": false, "largest_spin_moment_within_a_sphere_μB": 4.33}, "ground_state": {"method": "r²SCAN+U+rVV10", "program": "dft", "energy_above_hull_meV_per_atom": 51, "magnetic_order": "antiferromagnetic"}, "notes_on_the_results": {"notes": ["It isn't an altermagnet, since a translation takes one spin's atoms to the other's, which makes the two spins' bands the same at every k-point. None of the orders that were searched is one."]}}